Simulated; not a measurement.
{"formula": "Ca10Ge16B6O51", "space_group": "Pba2", "property": "a calculation that gave no result", "of": "relaxed structure and ground state", "method": {"name": "SCAN", "program": "VASP 6.6.1", "in_general": "The crystal is relaxed with density functional theory in VASP, a plane-wave PAW code, using SCAN, a meta-GGA functional, with spin. DFT starts from a learned potential's guess (PET-MAD or PET-OMat) where that lies near the starting structure, and from the starting structure too where the guess goes far. A few collinear magnetic orders are tried wherever a moment survives, and the relaxation keeps the starting symmetry unless such an order lowers it. All this is at 0 K, for perfectly ordered crystals, without zero-point energy, spin–orbit coupling, a Hubbard U or long-range dispersion forces. VASP gives the energies, forces and stresses, and our own optimiser moves the atoms and the cell, with the stress corrected for the finite cutoff."}, "notes": ["Its times may leave out other runs that it had begun."], "structure": {"relaxed_in": null, "starting_structure": "a measured one from the Crystallography Open Database", "before_relaxation": {"space_group": "Pba2", "cell": {"a": 15.119, "b": 26.338, "c": 4.714}, "sites": [["Ca", "4c", 0.0071, 0.0986, 0], ["Ca", "4c", 0.1161, 0.7956, 0.0095], ["Ca", "4c", 0.138, 0.6457, 0.9988], ["Ca", "4c", 0.1468, 0.2235, 0.0119], ["Ca", "4c", 0.2459, 0.9247, 0.0261], ["Ge", "4c", 0.0088, 0.7155, 0.5107], ["Ge", "4c", 0.0412, 0.4223, 0.517], ["Ge", "4c", 0.0807, 0.3461, 0.018], ["Ge", "4c", 0.1074, 0.9942, 0.511], ["Ge", "4c", 0.147, 0.5252, 0.5138], ["Ge", "4c", 0.1885, 0.1293, 0.5162], ["Ge", "4c", 0.2154, 0.0493, 0.0168], ["Ge", "4c", 0.2147, 0.3232, 0.5212], ["B", "4c", 0.0198, 0.1785, 0.4807], ["B", "4c", 0.1249, 0.8808, 0.4898], ["B", "4c", 0.2007, 0.7227, 0.5388], ["O", "2a", 0, 0, 0.6728], ["O", "4c", 0.0018, 0.3822, 0.7872], ["O", "4c", 0.0064, 0.2285, 0.3211], ["O", "4c", 0.0176, 0.6677, 0.2529], ["O", "4c", 0.0253, 0.1812, 0.7718], ["O", "4c", 0.0499, 0.854, 0.3587], ["O", "4c", 0.057, 0.5561, 0.3537], ["O", "4c", 0.0675, 0.2891, 0.7823], ["O", "4c", 0.1031, 0.158, 0.3273], ["O", "4c", 0.1071, 0.47, 0.6805], ["O", "4c", 0.1112, 0.4007, 0.2461], ["O", "4c", 0.1114, 0.7183, 0.6914], ["O", "4c", 0.1118, 0.0413, 0.2458], ["O", "4c", 0.1161, 0.9351, 0.3399], ["O", "4c", 0.1291, 0.8822, 0.7827], ["O", "4c", 0.1448, 0.0909, 0.7845], ["O", "4c", 0.1466, 0.3016, 0.2507], ["O", "4c", 0.1763, 0.3639, 0.7859], ["O", "4c", 0.1844, 0.9942, 0.7861], ["O", "4c", 0.1877, 0.5651, 0.7825], ["O", "4c", 0.2009, 0.7224, 0.2555], ["O", "4c", 0.2032, 0.8576, 0.3379], ["O", "4c", 0.2208, 0.5046, 0.2487], ["O", "4c", 0.2399, 0.7699, 0.6934], ["O", "4c", 0.2451, 0.6028, 0.2493], ["O", "4c", 0.2478, 0.1779, 0.6922]]}}, "notes_on_the_results": {"notes": ["It was stopped before it finished."]}, "run_times": {"this_calculation": ["The learned potential PET-MAD, first guess at the structure, which DFT may not use (166 atoms): 63 s on 4 vCPUs (Intel Xeon).", "VASP, SCAN single point, unfinished (166 atoms, 4 k-points, spin-polarised, light settings): 6.0 h on 16 vCPUs (AMD EPYC).", "Together these used 96 vCPU-hours."]}}